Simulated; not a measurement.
{"formula": "K6I5Br", "space_group": "C2/m", "property": "electric field gradients and quadrupole couplings", "method": {"name": "r²SCAN+rVV10", "program": "dft", "known_error": "In our tests on 74 crystals, 83 quadrupole couplings of various elements lay typically 10% from the measured ones, and within 25% four times in five, though small ones can be far off."}, "notes": ["The gradients are for atoms at rest. Vzz is the tensor's principal value of largest size. A coupling is the size of eQVzz/h, for the isotope's tabulated quadrupole moment Q (Stone, IAEA, INDC(NDS)-0833, 2021). A site's number counts its element's sites in the structure's order.", "Spin–orbit coupling is left out, which can move the gradients at and beside I. In our tests it moved some heavy elements' by next to nothing, and Bi's in Bi₂Se₃ by over half.", "The remaining notes are on the crystal's structure and ground state.", "The gap of a halide in r²SCAN+rVV10 is typically 25 to 35% too narrow, by our tests.", "With spin–orbit coupling a gap in r²SCAN+rVV10 is usually too narrow, so it needn't be nearer the real one than the gap without."], "structure": {"cell": {"a": 8.491, "b": 14.701, "c": 8.487, "beta": 109.5}, "sites": [["K", "4i", 0.2604, 0, 0.7451], ["K", "8j", 0.2417, 0.3392, 0.7429], ["I", "2a", 0, 0, 0], ["I", "4g", 0, 0.3299, 0], ["I", "4h", 0, 0.1661, 0.5], ["Br", "2d", 0, 0.5, 0.5]], "relaxed_in": "r²SCAN+rVV10", "starting_structure": "a calculated one from the Alexandria database"}, "values": {"sites": {"K1": {"Vzz_1e21_V_per_m2": 0.26, "asymmetry": 0.4, "isotope": "39K", "quadrupole_coupling_size_MHz": 0.381, "highest_NQR_line_MHz": 0.195}, "K2": {"Vzz_1e21_V_per_m2": 0.24, "asymmetry": 0.26, "isotope": "39K", "quadrupole_coupling_size_MHz": 0.35, "highest_NQR_line_MHz": 0.177}, "I1": {"Vzz_1e21_V_per_m2": -2.2, "asymmetry": 0.4, "isotope": "127I", "quadrupole_coupling_size_MHz": 36.6, "highest_NQR_line_MHz": 10.7}, "I2": {"Vzz_1e21_V_per_m2": -1.42, "asymmetry": 0.47, "isotope": "127I", "quadrupole_coupling_size_MHz": 23.6, "highest_NQR_line_MHz": 6.8}, "I3": {"Vzz_1e21_V_per_m2": -1.7, "asymmetry": 0.03, "isotope": "127I", "quadrupole_coupling_size_MHz": 28.3, "highest_NQR_line_MHz": 8.48}, "Br": {"Vzz_1e21_V_per_m2": 0.21, "asymmetry": 0.33, "Vzz_axis": "at 69° to its shortest bond (to K)", "isotope": "79Br", "quadrupole_coupling_size_MHz": 1.55, "highest_NQR_line_MHz": 0.792}}}, "ground_state": {"method": "r²SCAN+rVV10", "program": "dft", "energy_above_hull_meV_per_atom": 4, "magnetic_order": "none"}, "notes_on_the_results": {"notes": ["By Löwdin's projections, Br's p orbital along the axis of Vzz holds 1.93 electrons, and the two across it 1.93 each on average. These counts move charge from anions to cations, so they compare only between sites with like neighbours, and to about 0.03 electron. In our tests an imbalance of under 0.2 electron followed the gradient poorly."]}, "run_times": {"this_property": ["r²SCAN+rVV10 single point with electric field gradients (12 atoms, 100 k-points): 28 s on 16 vCPUs (Intel Xeon).", "r²SCAN+rVV10 single point (12 atoms, 100 k-points): 11 s on 16 vCPUs (AMD EPYC).", "Together these used 10 vCPU-minutes."]}}